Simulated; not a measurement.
{"formula": "CuAlTe0.75S1.25", "space_group": "I-42d", "property": "random alloy", "of": {"alloy": "CuAl(Te1-xSx)2", "x": 0.625}, "method": {"name": "r²SCAN+rVV10 on a special quasirandom cell of 96 atoms, at 0 K and without the entropy of mixing; the gap is HSE06's without spin–orbit coupling, self-consistent on one k-point, plus what a dense mesh adds in the end members, and with degenerate band edges averaged", "program": "The DFT code, and icet 4.0 for the arrangement", "known_error": "In our tests on 14 alloys of tetrahedral semiconductors, the gap (with spin–orbit coupling, where that was calculated) was on average 0.2 eV narrower than the measured one (mostly at low temperature)."}, "notes": ["The distances are means over each shared site's 4 nearest atoms.", "The formation energy is relative to fcc Cu, fcc Al, trigonal Te and orthorhombic S₈."], "caution": "Some of these results are doubtful; see the notes after them.", "values": {"band_gap_eV": 2.21, "band_gap_with_spin_orbit_eV": 2.16, "gap_type": null, "bowing_at_this_x_eV": null, "end_members_gaps_in_this_structure_eV": {"CuAlTe2": 2.27, "CuAlS2": 3.14}, "mixing_energy_meV_per_atom": 58.0, "interaction_parameter_eV_per_shared_site": 0.495, "formation_energy_eV_per_atom": -0.697, "density_g_per_cm3": 4.43, "volume_Å3_per_atom": 21.19, "volume_above_vegards_law_percent": -0.2, "mean_nearest_neighbour_distances_Å": {"Cu–Te": 2.55, "Cu–S": 2.33, "Al–Te": 2.58, "Al–S": 2.29}}, "structure": {"cell": {"a": 5.553, "c": 10.996}, "sites": [["Cu", "4a", 0, 0, 0], ["Al", "4b", 0, 0, 0.5], [{"Te": 0.375, "S": 0.625}, "8d", 0.2508, 0.25, 0.125]], "relaxed_in": "r²SCAN+rVV10", "starting_structure": "one between the relaxed CuAlTe2 and CuAlS2, both begun in the structure of CuAlTe2, which is a calculated one from the Materials Project"}, "ground_state": {"method": "r²SCAN+rVV10", "program": "dft", "energy_above_hull_meV_per_atom": 58}, "notes_on_the_results": {"notes": ["The valence top has only 31% of its weight at Γ, unlike an end member's, so the gap counts as neither direct nor indirect. It may be narrower in a larger cell.", "The gap with spin–orbit coupling is HSE06's, less the 0.05 eV that the coupling takes from r²SCAN+rVV10's gap in this cell.", "The bowing has no value, since a band edge is unlike the end members'. Taken as they stand, the gaps would give 2.59 eV.", "The structure is the supercell's average, in CuAlTe2's symmetry, and the atoms lie up to 0.49 Å from its sites. A learned potential took the relaxation's first steps, and DFT finished it."]}, "run_times": {"this_property": ["r²SCAN+rVV10 single point, 4 runs (8 atoms): from 4 s (32 k-points) to 13 s (96 k-points) on 4 vCPUs (AMD EPYC), summing to 31 s.", "r²SCAN+rVV10 relaxation (8 atoms, 75 k-points, 5 steps): 21 s on 4 vCPUs (AMD EPYC).", "r²SCAN+rVV10 single point with band energies, 3 runs (8 atoms): from 8 s (75 k-points, bands at 30 k-points) to 10 s (75 k-points, bands at 49 k-points) on 4 vCPUs (AMD EPYC), summing to 26 s.", "r²SCAN+rVV10+SOC single point with band energies, 2 runs (8 atoms): 22 s (12 k-points, bands at 3 k-points) and 31 s (32 k-points, bands at 9 k-points) on 4 vCPUs (AMD EPYC).", "r²SCAN+rVV10+SOC single point with band energies (8 atoms, 32 k-points, with a search for the band edges over many further k-points): 13 s on 16 vCPUs (AMD EPYC).", "The learned potential PET-MAD, first guess at the structure, which DFT may not use (8 atoms): 13 s on 4 vCPUs (AMD EPYC).", "r²SCAN+rVV10 single point, 3 runs (8 atoms): from 9 s (75 k-points, spin-polarised) to 9 s (96 k-points) on 4 vCPUs (AMD EPYC), summing to 27 s.", "r²SCAN+rVV10 relaxation (8 atoms, 75 k-points, 5 steps): 11 s on 4 vCPUs (AMD EPYC).", "r²SCAN+rVV10 relaxation (96 atoms, 2×2×2 k-mesh, 5 steps): 2.0 min on 16 vCPUs (AMD EPYC).", "r²SCAN+rVV10 single point with band energies, 3 runs (8 atoms): from 7 s (75 k-points, bands at 11 k-points) to 12 s (75 k-points, bands at 61 k-points) on 4 vCPUs (AMD EPYC), summing to 26 s.", "r²SCAN+rVV10 single point with band energies (96 atoms, 1 k-point, bands at 5 k-points): 52 s on 16 vCPUs (AMD EPYC).", "The learned potential PET-MAD, relaxations of the shaken end members, with the choice of their supercell (96 atoms): 69 s on 4 vCPUs (AMD EPYC).", "HSE06 single point with band energies, 2 runs (8 atoms, bands at 3 k-points): 37 s (12 k-points) and 43 s (75 k-points) on 16 vCPUs (AMD EPYC).", "HSE06 single point with band energies, 2 runs (8 atoms, bands at 3 k-points): 11 s (12 k-points) and 13 s (75 k-points) on 16 vCPUs (AMD EPYC).", "icet and the learned potential PET-MAD, search for a special quasirandom structure, and its relaxation to start DFT from (96 atoms): 70 s on 4 vCPUs (AMD EPYC).", "r²SCAN+rVV10+SOC single point with band energies (8 atoms, 12 k-points, bands at 3 k-points): 13 s on 4 vCPUs (AMD EPYC).", "r²SCAN+rVV10+SOC single point with band energies (96 atoms, 1 k-point, bands at 1 k-point): 68 s on 16 vCPUs (AMD EPYC).", "HSE06 single point with unfolded bands (96 atoms, 1 k-point, bands at 2 k-points): 33 min on 16 vCPUs (AMD EPYC).", "Together these used 11 vCPU-hours.", "Of these, the runs added for a random alloy's supercell (methods run: r²SCAN+rVV10, a learned potential, HSE06, r²SCAN+rVV10+SOC) used 11 vCPU-hours.", "A calculation may also rest on runs that weren't added for it.", "Its runs, timed or not, include those on its pure end members."]}}